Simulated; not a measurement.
{"formula": "RbSmO2", "space_group": "R-3m", "property": "point defect", "of": {"defect": "Rb on Sm's site"}, "method": {"name": "r²SCAN supercell at one k-point, searched from several starting structures in PBEsol, corrected for its size, and set against HSE06's band edges", "program": "VASP 6.6.1, with our DFT code for the band edges and the permittivity, and pydefect 0.10.1 for the correction", "known_error": "This sort of defect wasn't checked systematically, but donors' levels deeper than 0.1 eV were 0.4 eV from measured ones on average, and anion vacancies' 0.6 eV, and localised holes were up to 0.8 eV too deep; formation energies were 0.5 eV off for Schottky and Frenkel pairs, nearly all in halides, and a like calculation of neutral oxygen vacancies was 0.8 eV off."}, "notes": ["Charges from 0 to −2 were calculated, in a supercell of 48 atoms whose images lie 9.9 Å apart. There, at one mean-value k-point, away from Γ, VASP relaxed eight defect structures with PBEsol, and then, with r²SCAN, the best at each charge that the defect held. A relaxation stops, often at its first step in the second functional, once it is predicted to gain under 4 meV more in the first or 8 meV in the second, and that gain is counted. One that runs out of steps may have up to 50 meV left. The size correction (after Kumagai and Oba) uses a static permittivity of 10.3 to 19.0 by axis.", "Aligned by the mean electrostatic potential, HSE06's valence-band top lies 0.72 eV below r²SCAN's, and its conduction-band bottom 0.28 eV above r²SCAN's, whose gap is 3.93 eV with the supercell's settings. The 4f electrons of Sm are held in the core, so any band edge, level or trapping that they would bring is left out. Unless it is said below, a deep level stays put while those edges move, so its depth changes by that edge's shift.", "The remaining notes are on the crystal's structure and ground state.", "Sm is calculated as trivalent, with its 4f electrons held in the core, so their moment and levels are left out. Its PAW file is pslibrary's, regenerated with an added f projector that was set by agreement with VASP.", "Sm's empty 4f level may really lie below the conduction band, and narrow the gap.", "The gap in r²SCAN is usually too narrow, unless a real 4f level lies inside it."], "caution": "Some of these results are doubtful; see the notes after them.", "values": {"host_band_gap_eV": 4.93, "stable_charges": [0, -1, -2], "further_charges_may_be_stable": true, "transition_levels": [{"charges": "0/-1", "above_valence_band_eV": null, "below_conduction_band_eV": null}, {"charges": "-1/-2", "above_valence_band_eV": 1.55, "below_conduction_band_eV": 3.38, "kind": "hole localised at the defect"}], "formation_energy_with_fermi_level_at_valence_band_top_eV": {"0": null, "-1": 3.5, "-2": 5.05}, "formation_energy_with_fermi_level_in_mid_gap_eV": 0.12, "growth_for_these_energies": {"favours_the_defect": "most", "chemical_potentials_from_elements_at_0_K_eV": {"Rb": -0.89, "Sm": -7.84}, "in_equilibrium_with": ["solid Rb₂O₂ from the Materials Project"]}, "opposite_growth": {"chemical_potentials_from_elements_at_0_K_eV": {"Rb": 0.0, "Sm": -2.95}, "in_equilibrium_with": ["elemental Rb", "solid Sm₂O₃ from the Materials Project"], "adds_to_formation_energy_eV": 4.0}, "unpaired_electrons_outside_4f_shells": {"-1": 1, "-2": 0}, "capture_of_a_carrier": {"charge_before": -1, "captures": "electron", "zero_phonon_line_eV": 3.38, "relaxation_energy_eV": 0.99, "mean_phonon_energy_meV": 34, "huang_rhys_factor": 29.2, "classical_barrier_to_nonradiative_capture_eV": 1.45, "emission_peak_if_radiative_eV": 2.39, "emission_width_at_300_K_eV": 0.57}}, "structure": {"cell": {"a": 3.582, "c": 19.619}, "sites": [["Rb", "3a", 0, 0, 0], ["Sm", "3b", 0, 0, 0.5], ["O", "6c", 0, 0, 0.2267]], "relaxed_in": "r²SCAN", "starting_structure": "a measured one from the Crystallography Open Database"}, "ground_state": {"method": "r²SCAN", "program": "our DFT code", "energy_above_hull_meV_per_atom": 0, "magnetic_order_without_4f_moments": "none"}, "notes_on_the_results": {"notes": ["The level (0/−1) isn't given: a further hole may well be held like the one before it, but this method can't show how deeply. At the level (−1/−2) the hole is localised on a single O (one with 4 Rb and 2 Sm neighbours). Its energy is taken from the orbital that it empties, in the distorted cell with that orbital filled, since r²SCAN would spread it out, and moves with the valence-band top from r²SCAN to HSE06. It isn't known whether the defect can turn positive.", "At a charge of −2, it has 6 O at 2.73 Å, where Sm had 6 O at 2.38 Å. At a charge of −1 the defect has the localised hole. 73% of its orbital is on one O, with 16% in all on two Rb nearby. The O's 2 bonds to Sm, of 2.32 Å, lengthen by 0.23 Å, and its 4 bonds to Rb, of 2.68 to 2.98 Å, shorten by between 0.01 and 0.08 Å.", "At a charge of −1 the defect can capture an electron from the conduction-band bottom, which frees 3.38 eV. The atoms then move, by 3.4 amu^½ Å in mass-weighted distance, and give 0.99 eV to phonons, so the emission peaks at 2.39 eV. Of that relaxation, 0.43 eV is the correction for the cell's size, mostly for the ions' polarisation beyond it. The motion and its forces are only those within the cell. By the forces that set off that motion, the phonons' mean energy is 34 meV, and so the Huang–Rhys factor is 29. That makes the band 0.43 eV wide at half its height in the cold, and 0.57 eV at 300 K. The two states' parabolas cross 1.5 eV up, which is the classical barrier to capture without light. Any error in HSE06's gap passes into these energies. Stiff modes rule the phonons' mean energy, so the Huang–Rhys factor is a lower bound. In our tests in GaN, this method's emission peaks were 0.15 to 0.9 eV too low.", "These further numbers aren't settled. A state at a charge of 0 isn't counted, since this method can't put a further, loosely held hole on the same footing as the trapped first one. If it is counted, then by r²SCAN's own states, at 0, −1 and −2, without the trapped one, (0/−1) lies 0.78 eV inside the valence band. A carrier in a wide orbital is counted from its band edge there, and moves with it from r²SCAN to HSE06. The energy of so spread a hole depends on the cell. At its one k-point, the perfect crystal's highest filled level lies 0.05 eV below the valence-band top.", "By this method a hole also traps itself in the perfect crystal, by 0.49 eV, so no more than the rest of its depth binds it to the defect.", "These numbers aren't settled, and are only for information. With the Fermi level at the valence-band top, the formation energy came out at 3.40 eV or less at a charge of 0. A bound isn't a run's energy, but that of the next charge with a weakly bound carrier added.", "O₂ is taken as no richer than at 1000 K and 1 bar, and all else is at 0 K. With the Fermi level less than 2.40 eV below the conduction-band bottom its energy is below zero, so it would form until it had pushed the Fermi level back. The supercell's shape and volume were held, and the strain around this Rb reaches its images, so the formation energies may be too high or too low.", "Only the nearest neighbours are listed, so longer bonds may be left out. HSE06 often makes so wide a gap too narrow, by a few tenths of an eV or, in the widest, by over 2 eV, so levels may lie further from one edge or both than is given, and one just inside the true gap may be missed. The edges' error also passes into the formation energies of charged states, and of those with a shallow or localised carrier.", "Another form of this crystal is 1 meV per atom lower, so this one may be unstable to a distortion that this supercell can't hold."]}, "run_times": {"this_property": ["Our DFT code, r²SCAN single point (4 atoms, 196 k-points): 5 s on 4 vCPUs (Intel Xeon).", "Our DFT code, HSE06 single point with band energies (4 atoms, 81 k-points, bands at 3 k-points): 22 s on 16 vCPUs (Intel Xeon).", "Our DFT code, r²SCAN single point with band energies (4 atoms, 256 k-points, bands at 4 k-points): 4 s on 4 vCPUs (Intel Xeon).", "Our DFT code, r²SCAN DFPT Γ-point phonons, permittivity and Born charges with their ground state (4 atoms, 196 k-points, 256-point k-mesh for the field's response in a reduced basis, 672-point k-mesh for the sum of the electric susceptibility): 3.6 min on 4 vCPUs (Intel Xeon).", "pydefect, finite-size charge corrections, 11 runs: 2 to 3 s each on 4 vCPUs (Intel Xeon), summing to 23 s.", "Its runs, timed or not, include those on the perfect crystal, and any on an element, but not those behind its hull of competing phases."]}}